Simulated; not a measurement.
{"formula": "AgHgRhF6", "space_group": "P-31c", "property": "electric field gradients and quadrupole couplings", "method": {"name": "r²SCAN", "program": "dft", "known_error": "These runs use's own PAW data, which differ from the ground state's."}, "notes": ["The gradients are for atoms at rest. Vzz is the tensor's principal value of largest size. A coupling is the size of eQVzz/h, for the isotope's tabulated quadrupole moment Q (Stone, IAEA, INDC(NDS)-0833, 2021).", "Spin–orbit coupling is left out, which can move the gradients at and beside Hg. In our tests it moved some heavy elements' by next to nothing, and Bi's in Bi₂Se₃ by over half.", "We haven't compared a gradient at Hg with measurement, so the known error doesn't cover it.", "The remaining notes are on the crystal's structure and ground state.", "r²SCAN puts Cu's and Ag's filled d levels too high, so such a compound's gap is typically 1 to 2 eV too narrow, and can close."], "caution": "Some of these results are doubtful; see the notes after them.", "values": {"sites": {"Ag": {"Vzz_1e21_V_per_m2": 3.05, "asymmetry": 0.0}, "Hg": {"Vzz_1e21_V_per_m2": 17.2, "asymmetry": 0.0, "Vzz_axis": "along c", "isotope": "201Hg", "quadrupole_coupling_size_MHz": 161, "highest_NQR_line_MHz": 80.4}, "Rh": {"Vzz_1e21_V_per_m2": -3.47, "asymmetry": 0.0}, "F": {"Vzz_1e21_V_per_m2": 12.4, "asymmetry": 0.93}}}, "structure": {"cell": {"a": 5.876, "c": 8.866}, "sites": [["Ag", "2b", 0, 0, 0], ["Hg", "2c", "1/3", "2/3", 0.25], ["Rh", "2d", "2/3", "1/3", 0.25], ["F", "12i", 0.0448, 0.3821, 0.6326]], "relaxed_in": "r²SCAN", "starting_structure": "a calculated one from the Alexandria database"}, "ground_state": {"method": "r²SCAN", "program": "dft", "energy_above_hull_meV_per_atom": 15, "magnetic_order": "none"}, "notes_on_the_results": {"notes": ["Where the asymmetry is near 1, Vzz's sign and axis say little."]}, "run_times": {"this_property": ["r²SCAN single point with electric field gradients (18 atoms, 245 k-points): 50 s on 4 vCPUs (Intel Xeon)."]}}